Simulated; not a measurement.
{"formula": "Fe4Rh3Pt2", "space_group": "C2/m", "property": "plasma frequency and Fermi velocity", "method": {"name": "r²SCAN", "program": "The DFT code and BoltzTraP2 26.3.1", "known_error": "In our tests on 28 metals, its plasma frequencies missed the measured ones by 13% in the median and were mostly too high, most of all in the magnets Fe and FeSn, at 1.7 and 2.6 times the measured."}, "notes": ["BoltzTraP2 interpolated the bands from 1214 irreducible k-points. The sums over the Fermi surface are at 300 K, without spin–orbit coupling. The plasma frequency is Drude's, unscreened. All electrons are taken to have one mean free path λ, which isn't calculated. Correlations that make electrons heavier are left out.", "These are the figures of the magnetic order that is given, and can change much with that order.", "The remaining notes are on the crystal's structure and ground state.", "r²SCAN puts the magnetic metals Cr, Fe and Co too low in energy beside many of their compounds, so one that has been made can seem unstable, most of all where that element is among its competing phases.", "The magnetic orders were compared without spin–orbit coupling, which is strong on Rh, and can change which is lowest.", "r²SCAN can give a metal moments that are too large, or that the real one lacks, and can choose the wrong order."], "values": {"plasma_frequency_eV": 4.21, "rms_fermi_velocity_1e5_m_per_s": 4.17, "resistivity_times_mean_free_path_1e-16_ohm_m2": 15.1, "lowest_plasma_frequency_eV": 3.81, "highest_plasma_frequency_eV": 4.76, "resistivity_times_mean_free_path_along_best_axis_1e-16_ohm_m2": 12.8, "resistivity_times_mean_free_path_along_worst_axis_1e-16_ohm_m2": 16.6, "spin_polarisation_of_current_percent": 55}, "structure": {"cell": {"a": 8.054, "b": 3.969, "c": 7.903, "beta": 101}, "sites": [["Fe", "4i", 0.0076, 0, 0.3416], ["Fe", "4i", 0.3374, 0, 0.1116], ["Rh", "2a", 0, 0, 0], ["Rh", "4i", 0.3348, 0, 0.4301], ["Pt", "4i", 0.3315, 0, 0.7811]], "relaxed_in": "r²SCAN", "starting_structure": "a calculated one from the Alexandria database"}, "ground_state": {"method": "r²SCAN", "program": "dft", "energy_above_hull_meV_per_atom": 64, "magnetic_order": "ferromagnetic"}, "notes_on_the_results": {"notes": ["The plasma frequency is 4.76 eV at 16° from c, 4.00 at 16° from the normal to the bc plane and 3.81 along b, with a root mean square of 4.21.", "The resistivity times λ is 12.8 × 10⁻¹⁶ Ω m² at 2° from c, 16.5 along b and 16.6 at 2° from the normal to the bc plane, with a harmonic mean of 15.1.", "The mean plasma frequency is 3.70 eV for the majority spin and 2.00 eV for the minority spin, which add in squares. In these sums the two spins have 0.13 and 0.41 states per eV and atom, with root-mean-square velocities of 7.49 and 2.27 × 10⁵ m/s. With one relaxation time, the current's spin polarisation is 55%, in favour of the majority spin."]}, "run_times": {"this_property": ["r²SCAN single point with band energies, 8 runs (9 atoms, 784 k-points, spin-polarised): from 28 s (bands at 164 k-points) to 48 s (bands at 405 k-points) on 16 vCPUs (AMD EPYC), summing to 5.1 min.", "BoltzTraP2, band interpolation and Boltzmann transport, 3 runs (9 atoms, 14 bands): from 27 s (513 irreducible k-points) to 37 s (1,214 irreducible k-points) on 4 vCPUs (AMD EPYC), summing to 95 s.", "Together these used 88 vCPU-minutes."]}}